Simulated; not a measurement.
{"material": "amorphous SiO₂/largely crystalline HfO₂ with an oxide layer of 75% Mo and 25% Ba", "family": "dipole layers between amorphous silica and largely crystalline hafnia", "design": {"dopant": "Mo", "codopant": "Ba", "share": 25}, "added_cations_1e14_per_cm2": {"Ba": 1.81, "Mo": 5.44}, "method": "Learned potentials made this structure. NEP89 quenched the two films, and PET-MAD relaxed them, and then, with every mass set to 25 u, melted the middle of the stack at 5000 K, held it at 3200 K for 4.5 ps, cooled it to 1400 K in 9 ps and then to 100 K, and relaxed it. r²SCAN at 500 eV (PAW, Γ point, dipole correction) then relaxed it for up to 12 steps, towards 0.12 eV/Å. Atoms tagged 0 stayed where the potentials put them, and those tagged 2 moved as one body. The undoped stacks' and crystalline oxides' values were calculated beforehand in the DFT code, with the same PAW files. A threshold shift is the vacuum step of a blank, which is the same stack with a layer of HfO₂, less this stack's.", "check_against_measurements": "This method missed its check: for six elements, differences between mean shifts were 0.32 V off, where 0.25 was allowed and predicting no change gives 0.44. That supports a large change's direction, and not its size. The other quantities are unchecked. No measured shift was compared for Ba. No measured shift was compared for Mo.", "limits": "There is no silicon channel, gate metal or fixed charge, and the layer was put at the interface by hand. The potentials have no explicit long-range electrostatics. PET-MAD's energies favour large dipoles more than r²SCAN's do, so it probably exaggerates differences between layers. The slab's free faces can set its gap. The melt's height is fixed by an assumed volume for each oxide, which the added thickness mostly repeats.", "note": "This is one small glass. Its step scatters from glass to glass by 0.6 to 1.2 V, depending on the layer, so only the mean of many is a prediction. A state's shares are as the DFT code divides it among the atoms, and another division would give other shares.", "zero_of_the_shifts": "The blank only adds HfO₂ to HfO₂, which should shift nothing, yet its vacuum step lies 0.26 ± 0.05 V from that of the stack with no layer, for an unknown cause. So the zero of these shifts is unsure by about that much, and those from the blank were mostly more negative than the measured ones.", "threshold_shift_of_all_cells_V": {"mean": -0.727, "standard_error": 0.089, "cells": 125, "mean_from_the_stack_with_no_layer": -0.458}, "r2SCAN": {"vacuum_step_hafnia_less_silica_eV": -1.141, "slab_gap_eV": 2.002, "highest_filled_state_shares": {"O": 0.94, "Si": 0.04, "Hf": 0.0, "Ba": 0.02, "Mo": 0.0}, "lowest_empty_state_shares": {"O": 0.37, "Si": 0.0, "Hf": 0.03, "Ba": 0.0, "Mo": 0.59}, "threshold_shift_V": -0.536, "largest_force_left_eV_per_angstrom": 0.573, "dopants": {"Ba": {"effective_coordination_number": 5.32, "oxygen_bond_angstrom": 2.669, "share_of_its_oxygens_on_Si": 0.17, "share_of_its_oxygens_on_Hf": 0.42}, "Mo": {"effective_coordination_number": 4.19, "oxygen_bond_angstrom": 1.805, "share_of_its_oxygens_on_Si": 0.04, "share_of_its_oxygens_on_Hf": 0.54}}, "Si_O_Si_bridges": 47, "oxygens_on_one_Si": 2, "O_O_bonds": 0}, "structure_from_the_learned_potentials": {"cell_angstrom": [10.5, 10.5, 31.0], "elements": "O O O O Si O O Si Si Si O O Si O O O O Si Si O O O O O Si Si O Si O O O O O Si Si Si O Si Si Si Si O O O O O O Si O O O O O O O O O O Si Si Si O O Si O O Si O O O Si O O O Hf O O Hf O O O Hf O O Hf O Hf Hf O O O O Hf Hf Hf O O O Hf Hf O O O O O O O Hf Hf Hf Hf O O Hf Hf O O O O Hf O O Hf Hf O Hf O Hf O O O Hf O O O O O O Hf O O O O O Ba Mo Mo O O O Mo O Mo O O O O O Mo O O Ba O Mo O O O O O O O O", "tags": "0100101111100111011011101001101010000000011100100110101000010000011011102121121212222122211211122112222222111111122211111211211212121212222212111111111111111111111111111111", "positions_angstrom": [[6.782, 2.084, 7.677], [9.454, 8.431, 10.717], [2.41, 1.189, 8.474], [6.141, 0.869, 5.437], [1.131, 6.286, 12.194], [6.708, 7.78, 6.705], [5.375, 7.329, 12.48], [10.471, 0.853, 11.678], [10.139, 5.244, 9.946], [6.543, 8.412, 12.031], [2.662, 2.951, 12.389], [4.824, 8.987, 5.558], [7.979, 6.825, 7.123], [5.141, 2.117, 12.132], [4.552, 6.095, 10.237], [0.809, 6.175, 10.606], [10.348, 5.186, 8.359], [2.497, 0.32, 9.868], [8.361, 7.464, 10.013], [9.706, 1.882, 8.079], [1.387, 0.76, 10.93], [7.989, 8.356, 12.845], [8.703, 5.922, 10.375], [5.014, 4.557, 7.874], [5.304, 0.703, 11.293], [10.426, 5.354, 6.743], [1.465, 5.712, 6.291], [10.076, 3.741, 12.343], [2.219, 9.288, 9.448], [2.702, 5.34, 8.569], [10.162, 3.814, 10.692], [10.083, 3.88, 6.187], [0.121, 2.168, 12.655], [9.359, 0.531, 8.914], [7.016, 2.098, 6.064], [4.957, 0.007, 6.165], [5.346, 5.989, 5.615], [6.513, 0.741, 8.534], [1.21, 9.049, 8.197], [5.143, 7.518, 6.225], [9.977, 2.309, 6.533], [6.898, 7.96, 10.505], [10.105, 10.079, 12.629], [8.656, 3.927, 12.963], [9.336, 6.486, 6.248], [7.905, 10.429, 8.552], [3.878, 0.351, 10.666], [2.366, 6.455, 7.442], [0.948, 1.643, 6.198], [5.934, 9.932, 12.083], [6.221, 1.131, 10.05], [7.331, 5.355, 7.313], [0.193, 7.491, 12.831], [8.602, 1.874, 5.724], [4.002, 3.57, 10.14], [1.222, 7.476, 7.987], [6.362, 3.542, 5.664], [3.753, 7.246, 7.088], [2.174, 0.802, 6.878], [4.306, 6.256, 11.852], [5.979, 4.816, 6.594], [10.334, 9.829, 8.472], [5.356, 10.391, 7.763], [4.13, 4.898, 9.19], [1.809, 9.721, 6.85], [2.759, 6.572, 12.293], [4.08, 3.327, 11.746], [3.577, 0.885, 6.057], [9.37, 0.923, 10.491], [4.656, 4.726, 12.424], [9.569, 8.572, 12.334], [8.545, 7.534, 8.443], [7.649, 5.653, 23.736], [7.621, 1.683, 19.943], [2.397, 6.772, 24.033], [2.5, 7.08, 21.931], [9.603, 4.814, 18.077], [9.399, 1.521, 24.034], [9.378, 4.327, 21.46], [7.647, 8.18, 23.544], [5.995, 4.324, 21.581], [4.147, 4.189, 25.133], [4.139, 2.932, 23.55], [5.898, 8.145, 25.496], [2.397, 1.524, 24.034], [7.664, 9.63, 16.368], [5.9, 6.771, 24.028], [4.147, 9.438, 25.131], [2.4, 5.338, 25.563], [9.377, 9.557, 21.664], [0.716, 4.638, 19.893], [0.644, 8.179, 23.547], [7.582, 8.463, 21.342], [2.388, 0.593, 20.234], [4.212, 3.134, 21.444], [5.901, 5.337, 25.557], [0.646, 2.93, 23.552], [5.974, 9.653, 21.306], [5.756, 0.486, 19.631], [5.899, 1.522, 24.033], [9.398, 2.894, 25.505], [2.395, 8.146, 25.502], [5.898, 0.086, 25.56], [2.399, 0.088, 25.561], [4.147, 0.407, 23.741], [7.647, 2.929, 23.549], [0.813, 5.126, 15.824], [7.584, 8.46, 18.045], [7.602, 3.06, 21.416], [0.67, 3.208, 21.476], [4.165, 8.495, 21.411], [3.928, 9.797, 19.795], [5.901, 1.301, 17.684], [0.648, 9.434, 25.132], [7.648, 9.434, 25.13], [9.399, 0.084, 25.561], [4.715, 9.794, 15.801], [2.407, 9.626, 21.751], [5.856, 7.079, 21.919], [9.49, 0.586, 20.163], [9.208, 6.896, 21.688], [7.649, 0.404, 23.743], [2.488, 5.771, 20.31], [5.746, 5.794, 20.194], [9.397, 8.143, 25.499], [0.695, 8.562, 21.464], [4.104, 4.567, 19.965], [7.65, 4.188, 25.13], [5.904, 1.843, 21.912], [9.397, 5.337, 25.559], [4.179, 1.775, 19.935], [0.649, 4.186, 25.136], [2.43, 1.812, 21.904], [5.897, 2.897, 25.501], [0.763, 7.021, 20.176], [0.649, 0.403, 23.742], [0.65, 5.652, 23.743], [2.397, 2.896, 25.506], [9.4, 6.77, 24.03], [4.139, 8.182, 23.547], [9.39, 1.803, 21.89], [4.147, 5.655, 23.742], [7.779, 6.692, 16.79], [7.764, 4.89, 19.72], [6.617, 3.616, 14.131], [0.857, 0.784, 16.984], [6.148, 0.18, 16.276], [1.401, 3.053, 17.527], [0.702, 9.851, 19.882], [0.672, 1.872, 20.024], [9.66, 5.816, 20.136], [5.838, 9.355, 18.192], [2.272, 1.99, 14.029], [3.54, 2.642, 14.957], [2.171, 5.863, 18.122], [6.501, 1.22, 14.93], [8.122, 9.662, 19.53], [0.693, 4.862, 12.861], [0.909, 4.709, 17.458], [2.748, 0.418, 13.677], [5.922, 5.319, 18.118], [3.247, 8.521, 17.562], [7.599, 3.867, 16.532], [7.639, 5.142, 17.664], [0.872, 9.67, 16.391], [9.875, 0.906, 17.928], [6.868, 7.437, 19.703], [9.114, 7.058, 18.997], [2.389, 4.311, 21.748], [2.299, 0.622, 18.032], [4.067, 7.118, 19.899], [0.907, 1.722, 15.325]]}, "structure_after_r2SCAN": {"cell_angstrom": [10.5, 10.5, 31.0], "elements": "O O O O Si O O Si Si Si O O Si O O O O Si Si O O O O O Si Si O Si O O O O O Si Si Si O Si Si Si Si O O O O O O Si O O O O O O O O O O Si Si Si O O Si O O Si O O O Si O O O Hf O O Hf O O O Hf O O Hf O Hf Hf O O O O Hf Hf Hf O O O Hf Hf O O O O O O O Hf Hf Hf Hf O O Hf Hf O O O O Hf O O Hf Hf O Hf O Hf O O O Hf O O O O O O Hf O O O O O Ba Mo Mo O O O Mo O Mo O O O O O Mo O O Ba O Mo O O O O O O O O", "tags": "0100101111100111011011101001101010000000011100100110101000010000011011102121121212222122211211122112222222111111122211111211211212121212222212111111111111111111111111111111", "positions_angstrom": [[6.782, 2.084, 7.677], [9.484, 8.428, 10.71], [2.41, 1.189, 8.474], [6.141, 0.869, 5.437], [1.165, 6.272, 12.184], [6.708, 7.78, 6.705], [5.398, 7.363, 12.471], [10.472, 0.882, 11.688], [10.142, 5.247, 9.949], [6.579, 8.433, 12.025], [2.822, 2.986, 12.54], [4.824, 8.987, 5.558], [7.979, 6.825, 7.123], [5.221, 2.13, 12.135], [4.577, 6.103, 10.22], [0.822, 6.168, 10.599], [10.348, 5.186, 8.359], [2.495, 0.341, 9.887], [8.383, 7.472, 10.015], [9.706, 1.882, 8.079], [1.408, 0.828, 10.954], [8.025, 8.365, 12.836], [8.708, 5.93, 10.375], [5.014, 4.557, 7.874], [5.324, 0.713, 11.294], [10.426, 5.354, 6.743], [1.465, 5.712, 6.291], [10.073, 3.76, 12.351], [2.205, 9.309, 9.46], [2.702, 5.34, 8.569], [10.154, 3.823, 10.694], [10.083, 3.88, 6.187], [0.005, 2.186, 12.646], [9.359, 0.531, 8.914], [7.016, 2.098, 6.064], [4.957, 0.007, 6.165], [5.346, 5.989, 5.615], [6.513, 0.741, 8.534], [1.21, 9.049, 8.197], [5.143, 7.518, 6.225], [9.977, 2.309, 6.533], [6.924, 7.986, 10.5], [10.159, 10.072, 12.614], [8.677, 4.089, 12.98], [9.336, 6.486, 6.248], [7.905, 10.429, 8.552], [3.883, 0.37, 10.689], [2.366, 6.455, 7.442], [0.948, 1.643, 6.198], [5.969, 9.95, 12.08], [6.217, 1.14, 10.04], [7.331, 5.355, 7.313], [0.232, 7.483, 12.819], [8.602, 1.874, 5.724], [4.005, 3.588, 10.176], [1.222, 7.476, 7.987], [6.362, 3.542, 5.664], [3.753, 7.246, 7.088], [2.174, 0.802, 6.878], [4.353, 6.269, 11.84], [5.979, 4.816, 6.594], [10.334, 9.829, 8.472], [5.356, 10.391, 7.763], [4.13, 4.898, 9.19], [1.809, 9.721, 6.85], [2.8, 6.548, 12.268], [4.198, 3.365, 11.773], [3.577, 0.885, 6.057], [9.379, 0.904, 10.488], [4.775, 4.763, 12.423], [9.614, 8.573, 12.324], [8.545, 7.534, 8.443], [8.301, 6.061, 23.898], [8.252, 1.855, 20.132], [3.049, 7.18, 24.195], [3.139, 7.469, 22.051], [10.514, 5.172, 17.362], [10.051, 1.928, 24.196], [10.024, 4.738, 21.822], [8.299, 8.587, 23.706], [6.742, 4.696, 21.562], [4.799, 4.596, 25.295], [4.791, 3.34, 23.712], [6.549, 8.552, 25.658], [3.049, 1.931, 24.196], [8.444, 9.886, 16.584], [6.551, 7.178, 24.19], [4.798, 9.845, 25.292], [3.052, 5.746, 25.724], [10.059, 9.957, 21.884], [1.224, 4.956, 20.005], [1.296, 8.586, 23.708], [8.27, 8.838, 21.532], [3.049, 0.945, 20.407], [4.868, 3.503, 21.581], [6.552, 5.744, 25.718], [1.297, 3.337, 23.713], [6.654, 10.011, 21.395], [6.378, 0.796, 19.722], [6.55, 1.929, 24.194], [10.05, 3.301, 25.666], [3.047, 8.553, 25.664], [6.549, 0.493, 25.721], [3.05, 0.495, 25.722], [4.799, 0.814, 23.902], [8.299, 3.336, 23.71], [2.261, 5.244, 15.624], [8.313, 8.655, 18.215], [8.279, 3.347, 21.544], [1.312, 3.551, 21.64], [4.811, 8.864, 21.576], [4.574, 10.126, 19.926], [6.536, 1.537, 17.784], [1.299, 9.842, 25.293], [8.3, 9.841, 25.291], [10.05, 0.491, 25.723], [5.524, 9.93, 15.922], [3.08, 10.019, 21.934], [6.462, 7.476, 22.083], [10.163, 0.883, 20.319], [9.858, 7.31, 21.859], [8.3, 0.812, 23.904], [3.068, 6.126, 20.41], [6.311, 6.206, 20.32], [10.049, 8.55, 25.661], [1.364, 8.917, 21.635], [4.7, 4.922, 20.107], [8.301, 4.595, 25.291], [6.553, 2.261, 22.088], [10.048, 5.744, 25.72], [4.843, 2.118, 20.1], [1.3, 4.593, 25.297], [3.096, 2.218, 22.054], [6.548, 3.304, 25.662], [1.33, 7.351, 20.351], [1.3, 0.81, 23.903], [1.302, 6.059, 23.904], [3.048, 3.304, 25.668], [10.051, 7.178, 24.191], [4.791, 8.589, 23.708], [10.046, 2.184, 22.024], [4.798, 6.063, 23.903], [8.339, 6.966, 16.861], [8.949, 4.802, 19.69], [6.79, 3.801, 14.37], [1.52, 1.132, 17.183], [6.906, 0.376, 16.419], [2.111, 3.287, 17.613], [1.395, 10.163, 20.05], [1.335, 2.192, 20.201], [10.286, 6.093, 20.423], [6.592, 9.574, 18.398], [2.845, 2.028, 14.182], [4.249, 2.583, 14.989], [2.814, 6.174, 18.248], [7.249, 1.401, 15.067], [9.006, 9.795, 19.667], [0.737, 4.851, 12.848], [1.818, 4.98, 17.244], [3.139, 0.408, 13.803], [6.869, 5.551, 18.471], [3.909, 8.864, 17.676], [8.186, 4.16, 16.613], [8.539, 5.405, 17.731], [1.552, 10.028, 16.558], [10.536, 1.22, 18.112], [7.688, 7.655, 19.956], [9.774, 6.988, 18.946], [2.982, 4.708, 21.86], [2.975, 0.931, 18.205], [4.691, 7.479, 20.033], [1.489, 1.997, 15.448]]}, "run_times": ["melt and quench of 2 cells with the learned potential PET-MAD, 64 runs (172 atoms): 2,215 to 5,011 s each on 4 vCPUs (AMD EPYC, Intel Xeon).", "r²SCAN relaxation, 128 runs (172 atoms): 112 to 2,247 s each on 16 vCPUs (AMD EPYC, Intel Xeon).", "HSE06 single point, 4 runs (172 atoms): 556 to 752 s each on 16 vCPUs (AMD EPYC, Intel Xeon)."]}